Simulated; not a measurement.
{"formula": "NbPt3", "space_group": "P2_1/m", "property": "relaxed structure and ground state", "method": {"name": "revPBE+D3", "program": "dft", "in_general": "The crystal is relaxed with density functional theory in a plane-wave PAW code, using revPBE+D3, with spin. That is revPBE, a GGA functional, with the D3(BJ) correction for dispersion forces. DFT starts from a learned potential's guess (PET-MAD or PET-OMat) where that lies near the starting structure, and from the starting structure too where the guess goes far. A few collinear magnetic orders are tried wherever a moment survives, and the relaxation keeps the starting symmetry unless such an order lowers it. All this is at 0 K, for perfectly ordered crystals, without zero-point energy, spin–orbit coupling or a Hubbard U."}, "structure": {"cell": {"a": 4.849, "b": 5.515, "c": 9.243, "beta": 100.69}, "sites": [["Nb", "2e", 0.1201, 0.25, 0.3773], ["Nb", "2e", 0.2883, 0.25, 0.873], ["Pt", "2e", 0.7074, 0.25, 0.1277], ["Pt", "2e", 0.8896, 0.25, 0.6244], ["Pt", "4f", 0.208, 0.0013, 0.1231], ["Pt", "4f", 0.3808, 0.5009, 0.6258]], "relaxed_in": "revPBE+D3", "starting_structure": "a calculated one from the Materials Project", "before_relaxation": {"space_group": "P2_1/m", "cell": {"a": 4.908, "b": 5.582, "c": 9.37, "beta": 100.65}, "sites": [["Nb", "2e", 0.1201, 0.25, 0.3779], ["Nb", "2e", 0.2867, 0.25, 0.8724], ["Pt", "2e", 0.7069, 0.25, 0.1278], ["Pt", "2e", 0.8907, 0.25, 0.6246], ["Pt", "4f", 0.2083, 0.0016, 0.1228], ["Pt", "4f", 0.3809, 0.5009, 0.6259]]}}, "values": {"volume_Å3_per_atom": 15.18, "density_g_per_cm3": 18.54, "formation_energy_eV_per_atom": -0.689, "band_gap_eV": 0.0, "magnetic_order": "none"}, "notes_on_the_results": {"notes": ["Relaxed NbPt₃: space group P2_1/m, 16 atoms in the primitive cell, 15.18 Å³ per atom, 18.54 g/cm³", "Neighbours: Nb1 has 12 Pt at 2.72 to 2.82 Å [anticuboctahedron]. Nb2 has 12 Pt at 2.71 to 2.81 Å [cuboctahedron]. Pt1 has 4 Nb (3 at 2.76 and 1 at 2.81 Å) and 8 Pt (2 at 2.76, 2 at 2.78 and 4 at 2.80 Å) [cuboctahedron]. Pt2 has 4 Nb (1 at 2.71, 1 at 2.72 and 2 at 2.76 Å) and 8 Pt (2 at 2.75, 2 at 2.80 and 4 at 2.83 Å) [anticuboctahedron]. Pt3 has 8 Pt at 2.74 to 2.83 Å and 4 Nb (2 at 2.78, 1 at 2.80 and 1 at 2.82 Å) [cuboctahedron]. Pt4 has 8 Pt at 2.75 to 2.83 Å and 4 Nb (2 at 2.78 and 2 at 2.79 Å) [anticuboctahedron]. The shortest Nb–Nb distance is 3.88 Å.", "Formation energy: −0.689 eV per atom, from bcc Nb (space group Im-3m) and fcc Pt (space group Fm-3m).", "Magnetism: no moments. No lower state came from starting with parallel or opposed spins.", "Band gap (revPBE+D3): none, so it is a metal. The density of states at the Fermi level, averaged over about 0.1 eV, is 0.45 per eV per atom."]}, "run_times": {"this_calculation": ["revPBE+D3 single point, 2 runs (16 atoms): 12 s (36 k-points, spin-polarised) and 12 s (144 k-points, light settings) on 4 vCPUs (AMD EPYC).", "revPBE+D3 single point, 9 runs: from 7 s (16 atoms, 144 k-points, spin-polarised, light settings) to 31 s (32 atoms, 72 k-points, spin-polarised, light settings) on 16 vCPUs, summing to 2.4 min.", "revPBE+D3 relaxation (16 atoms, 168 k-points, 6 steps): 11 s on 16 vCPUs (AMD EPYC).", "revPBE+D3 single point with band energies (16 atoms, 192 k-points, bands at 276 k-points): 22 s on 16 vCPUs (AMD EPYC).", "s-dftd3, D3 dispersion energies at several volumes (16 atoms): 1 s on 4 vCPUs (AMD EPYC).", "Together these used 49 vCPU-minutes."]}}